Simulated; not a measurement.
{"formula": "C", "space_group": "Immm", "property": "refractive index and optical absorption", "method": {"name": "r²SCAN+rVV10 by independent particles, moved to HSE06's gap, without excitons, local fields, phonons or spin–orbit coupling", "program": "dft", "known_error": "In our tests on 54 crystals with direct gaps over 1.2 eV, it missed the refractive index measured below the gap by 3% on average, while Abbe numbers were about a quarter too high, and absorption near the edge was often only half the measured."}, "notes": ["Local fields would lower the index and the absorption most for light polarised perpendicular to its layers. In our tests on four layered semiconductors, that index less the one within the layers was 0.2 to 0.6 too high, so a large birefringence may be half the real one, and a small one many times too small or of the wrong sign.", "The onsets share the error of HSE06's gap. In our tests on 150 semiconductors to which it gave 1 to 4 eV, HSE06 missed the measured gap by 0.3 eV on average, and was up to about 1 eV too narrow in ionic ones.", "The remaining notes are on the crystal's structure and ground state.", "The measured crystal that matches it was made under high pressure, and may be only metastable at normal pressure.", "A real form can lie above another if it is made at high pressure or temperature. DFT can also misrank two forms, as r²SCAN puts rutile above anatase, and hcp Co above bcc."], "caution": "Some of these results are doubtful; see the notes after them.", "structure": {"cell": {"a": 9.003, "b": 9.104, "c": 15.003}, "sites": [["C", "8l", 0, 0.0871, 0.053], ["C", "8m", 0.4229, 0, 0.2719], ["C", "8n", 0.4119, 0.412, 0], ["C", "16o", 0.0802, 0.2477, 0.1704], ["C", "16o", 0.1302, 0.1648, 0.0961], ["C", "16o", 0.1574, 0.3723, 0.1985], ["C", "16o", 0.166, 0.1597, 0.4222], ["C", "16o", 0.2133, 0.0807, 0.3491], ["C", "16o", 0.2477, 0.2855, 0.451]], "relaxed_in": "r²SCAN+rVV10", "starting_structure": "a measured one from the Crystallography Open Database"}, "values": {"refractive_index_at_long_wavelengths": 2.52, "electronic_permittivity": 6.37, "refractive_index_at_589_nm": 3.05, "refractive_index_at_589_nm_by_polarisation": {"along a": 2.94, "along b": 3.47, "along c": 2.69}, "birefringence_at_long_wavelengths": 0.184, "birefringence_at_589_nm": 0.779, "abbe_number": null, "onset_of_direct_absorption_at_1_per_μm_eV": 1.68, "onset_above_band_gap_eV": 0.33, "onset_of_direct_absorption_at_10_per_μm_eV": 2.72, "direct_absorption_at_589_nm_per_μm": 2.0, "efficiency_of_an_ideal_solar_cell_0.5_μm_thick_by_direct_absorption_percent": 22.1}, "measured": ["Measured on C (tetrahedrally coordinated): electronic permittivity 5.66.", "Measured on C (phase not stated): electronic permittivity 5.7 (optical dielectric constant).", "Measured on C (diamond, Fd-3m): electronic permittivity 5.7 (square of refractive index).", "Measured on C (diamond, Fd-3m): refractive index 2.41 (red light).", "Measured on C (graphite, P63/mmc): refractive index 2.515 (at 413 nm, in the basal plane).", "Measured on C (graphite, P63/mmc): refractive index 1.81 (at 546 nm, along c).", "Measured on C (diamond, Fd-3m): refractive index 2.417 (visible light).", "Measured on C (phase not stated): refractive index 2.38 (at 4000 nm).", "Measured on C (graphite, P63/mmc): size of the birefringence 0.5 (single crystal)."], "ground_state": {"method": "r²SCAN+rVV10", "program": "dft", "energy_above_hull_meV_per_atom": 426, "magnetic_order": "none"}, "notes_on_the_results": {"notes": ["Every transition is moved up by 0.45 eV, which makes the least direct gap 1.55 eV, as in HSE06. The band gap in HSE06 is 1.36 eV, and without phonons nothing is absorbed between the two.", "The transition across r²SCAN+rVV10's least direct gap, at Γ, is forbidden or nearly so: its Kane energy 2|p|²/m is under 0.01 eV. The first transition at that point whose mean Kane energy is 1 eV or more lies 0.73 eV higher.", "Some polarisation reaches 1 per μm at 1.55 eV, and at 1.74 eV all of them do, a spread of 0.19 eV. By axis, it is first reached at 1.74 eV along a, 1.70 eV along b and 1.55 eV along c.", "Up to 9 eV, the mean ε₂, smoothed by 0.1 eV, has peaks of 15 at 3.4 eV and 1.0 at 7.8 eV.", "Light of 589 nm lies above the direct gap, so the index there is the real part of a complex one, which we haven't tested and which can change fast with the wavelength. The mean index rises by 0.2264 from 656 to 486 nm, for an Abbe number of 9.1, which doesn't count, since the crystal absorbs at or near those wavelengths.", "Sunlight (AM1.5G) offers 34.4 mA/cm² above the band gap of 1.36 eV, of which a film 500 nm thick on a mirror, with no reflection at its front, absorbs 22.8 by direct transitions. With only the radiative loss of a perfect absorber with that gap, a film's efficiency would be 22.1%.", "The remaining notes are on the crystal's structure and ground state.", "Another structure of this formula, a measured one (COD 1200018) in space group R-3m, lies 426 meV per atom below the crystal.", "At its size, the gap in r²SCAN+rVV10 is typically 20 to 40% too narrow, by our tests, and can be under half the real one."]}, "run_times": {"this_property": ["HSE06 single point with band energies (60 atoms, 3×3×3 k-mesh, bands at 6 k-points): 48 s on 32 vCPUs (Intel Xeon).", "r²SCAN+rVV10 single point with independent-particle optics (60 atoms, 72 k-points, 36-point k-mesh for the optics, 267 bands, k·p interpolation between the k-points): 52 s on 16 vCPUs (AMD EPYC).", "r²SCAN+rVV10 single point with independent-particle optics (60 atoms, 72 k-points, 1 k-point for the optics, 72 empty bands): 40 s on 16 vCPUs (AMD EPYC).", "Together these used 50 vCPU-minutes."]}}